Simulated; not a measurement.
{"formula": "MgPtAu2", "space_group": "P4/mmm", "property": "electric field gradients and quadrupole couplings", "method": {"name": "r²SCAN", "program": "dft", "known_error": "These runs use's own PAW data, which differ from the ground state's."}, "notes": ["The gradients are for atoms at rest. Vzz is the tensor's principal value of largest size. A coupling is the size of eQVzz/h, for the isotope's tabulated quadrupole moment Q (Stone, IAEA, INDC(NDS)-0833, 2021).", "Spin–orbit coupling is left out, which can move the gradients at and beside Pt and Au. In our tests it moved some heavy elements' by next to nothing, and Bi's in Bi₂Se₃ by over half.", "We haven't compared a gradient at Pt with measurement, so the known error doesn't cover it."], "caution": "Some of these results are doubtful; see the notes after them.", "structure": {"cell": {"a": 4.021, "c": 4.049}, "sites": [["Mg", "1a", 0, 0, 0], ["Pt", "1c", 0.5, 0.5, 0], ["Au", "2e", 0, 0.5, 0.5]], "relaxed_in": "r²SCAN", "starting_structure": "a calculated one from the Alexandria database"}, "values": {"sites": {"Mg": {"Vzz_1e21_V_per_m2": 0.71, "asymmetry": 0.0, "isotope": "25Mg", "quadrupole_coupling_size_MHz": 3.44, "highest_NQR_line_MHz": 1.03}, "Pt": {"Vzz_1e21_V_per_m2": -10.3, "asymmetry": 0.0}, "Au": {"Vzz_1e21_V_per_m2": 15.4, "asymmetry": 0.7, "Vzz_axis": "at right angles to c", "isotope": "197Au", "quadrupole_coupling_size_MHz": 204, "highest_NQR_line_MHz": 110}}}, "ground_state": {"method": "r²SCAN", "program": "dft", "energy_above_hull_meV_per_atom": 0, "magnetic_order": "none"}, "notes_on_the_results": {"notes": ["By Löwdin's projections in the DFT code, Au's d orbitals hold 9.75 electrons, and dxy + dx²−y² − (dxz + dyz)/2 − dz² is −0.02, with z along the axis of Vzz. These counts move charge from anions to cations, so they compare only between sites with like neighbours, and to about 0.03 electron. A positive imbalance makes Vzz more positive, but uneven p orbitals, which aren't counted, often outweigh it.", "The gradient at Pt is what is left of large parts that cancel.", "The gradient at Au is less sure than the known error says. Those of linear gold(I) were 11 to 38% too small, and those of square-planar gold(III) up to 1.9 mm/s off, most of all where the measured one is near zero.", "At Mg and Pt, a coarser mesh of k-points may change the gradient by up to a quarter, or by 0.04 × 10²¹ V/m² where it is small."]}, "run_times": {"this_property": ["r²SCAN single point with electric field gradients (4 atoms, 14,896 k-points): 2.2 min on 4 vCPUs (Intel Xeon).", "r²SCAN single point with electric field gradients on a coarser k-mesh as a check (4 atoms, 5,600 k-points): 60 s on 4 vCPUs (Intel Xeon).", "r²SCAN single point (4 atoms, 3,168 k-points): 19 s on 4 vCPUs (AMD EPYC).", "Together these used 14 vCPU-minutes."]}}